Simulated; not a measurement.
{"formula": "CeAsO4", "space_group": "P2_1/c", "property": "orbital make-up of the electronic states", "method": {"name": "r²SCAN+U (U = 1 eV on Ce), with Löwdin's projections of the states", "program": "dft", "known_error": "We haven't tested it with a U on an f shell, and without a U another choice of orbitals often changes a share by 10 to 60% of itself, and typically moves a centre by 0.1 eV, or by 0.3 for an early metal's d and 0.7 for a metal's p."}, "notes": ["The DFT code projects the states on free atoms' orbitals, made orthogonal by Löwdin's method, and our own script averages over energy, so counts and shares are approximate.", "A shell's centre is the mean energy of the middle 80% of its filled states, over all its element's atoms, and its marks are the means around their 10% and 90% points. Its count includes its share of the bonds, so a formally empty shell has one too.", "What a shell has below the lowest energy that is counted, as in the 2s bands of N, O and F, is left out, so its count can be short.", "Energies are from the valence-band top, and states are counted down to −12 eV, or −17 for As 4s. A shell may have gaps between its marks, so its centre is a mean and needn't be a level. Weight in a distant band can pull a mark far out, and the centre too.", "The U lowers the filled states of the shell that it acts on and raises the empty ones, so these figures depend on its size.", "The shares of the highest filled and the lowest empty state are means over any states that are degenerate with them. Those within 0.3 eV can differ, since a flatter band nearby can outweigh that state.", "Most metals' empty p shells aren't projected on, so their neighbours' counts and shares take in part of that weight.", "The d shell of Ce is wide enough to take in part of the neighbours' states, so its weight in the filled states can be too high.", "These states are calculated without spin–orbit coupling, which would split Ce 4f.", "The remaining notes are on the crystal's structure and ground state.", "A real form can lie above another if it is made at high pressure or temperature. DFT can also misrank two forms, as r²SCAN puts rutile above anatase, and hcp Co above bcc.", "In our tests on UO₂, CeO₂ and CeF₃, the gap in r²SCAN+U was about 1 to 3 eV too narrow (against the measured gaps in Chen and Kaltsoyannis, J. Phys. Chem. C 126, 11426, 2022; Lukens et al., Chemical Science, 2023; and Itoh et al., Journal of Luminescence, 2009).", "r²SCAN+U can choose the wrong magnetic order, or give one to a crystal that really has none."], "caution": "The crystal's structure or ground state is in some doubt; see the notes after the results.", "structure": {"cell": {"a": 6.739, "b": 7.185, "c": 8.397, "beta": 126.37}, "sites": [["Ce", "4e", 0.1829, 0.153, 0.2817], ["As", "4e", 0.3115, 0.6632, 0.1971], ["O", "4e", 0.1093, 0.6575, 0.6104], ["O", "4e", 0.1785, 0.0027, 0.7471], ["O", "4e", 0.3443, 0.6085, 0.0178], ["O", "4e", 0.3941, 0.2141, 0.1174]], "relaxed_in": "r²SCAN+U (U = 1 eV on Ce)", "starting_structure": "a measured one from the Crystallography Open Database"}, "values": {"filled_shells": {"Ce 5d": {"electrons_per_atom": 1.0, "centre_eV": -5.21, "lower_mark_eV": -7.8, "upper_mark_eV": -3.5}, "Ce 4f": {"electrons_per_atom": 1.2, "centre_eV": -0.26, "lower_mark_eV": -3.3, "upper_mark_eV": 0.0}, "As 4s": {"electrons_per_atom": 0.5, "centre_eV": -10.26, "lower_mark_eV": -10.5, "upper_mark_eV": -9.8}, "As 4p": {"electrons_per_atom": 1.2, "centre_eV": -6.86, "lower_mark_eV": -7.4, "upper_mark_eV": -5.6}, "O 2p": {"electrons_per_atom": 4.9, "centre_eV": -4.54, "lower_mark_eV": -7.6, "upper_mark_eV": -3.0}}, "shares_within_0.3_eV_of_the_valence_band_top_percent": {"Ce 4f": 98, "O 2p": 2}, "shares_within_0.3_eV_of_the_conduction_band_bottom_percent": {"Ce 4f": 98, "O 2p": 1, "Ce 5d": 1}, "shares_of_the_highest_filled_state_percent": {"Ce 4f": 97, "O 2p": 2}, "shares_of_the_lowest_empty_state_percent": {"Ce 4f": 97, "Ce 5d": 1, "As 4s": 1}, "other_spins_edge_below_the_valence_band_top_eV": 2.63, "other_spins_edge_above_the_conduction_band_bottom_eV": 0.58, "top_and_bottom_have_opposite_spins": false}, "ground_state": {"method": "r²SCAN+U", "program": "dft", "energy_above_hull_meV_per_atom": 6, "magnetic_order": "ferromagnetic", "kind_of_order_is_decided_in_this_method": false}, "notes_on_the_results": {"notes": ["The remaining notes are on the crystal's structure and ground state.", "The crystal lies 6 meV per atom above another structure of this formula, one from the Materials Project in space group P2_1/c, which starts out like this one and relaxes to a lower minimum.", "The magnetic order is undecided, since the lowest states are too close to rank with confidence.", "The gap depends on the order: in r²SCAN+U and on the same k-points, another state, with opposed spins and no net moment, has a gap that is 0.05 eV wider.", "The electrons with a U may settle in several states, and this is the lowest that a search found in this cell.", "The lower structure of this formula is probably the crystal itself, calculated on other k-points, so the energy above the hull may be only their error."]}, "run_times": {"this_property": ["r²SCAN+U single point with density of states (24 atoms, 4×4×4 k-mesh, 576-point k-mesh for the density of states, spin-polarised): 1.7 min on 16 vCPUs (AMD EPYC)."]}}